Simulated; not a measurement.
{"formula": "La3PdGa5O14", "space_group": "P321", "property": "Pockels effect", "method": {"name": "r²SCAN perturbation theory for χ⁽²⁾, the Raman tensors, the Born charges and the vibrations at Γ, in a clamped cell at 0 K and at low optical frequency", "program": "The DFT code, with our own scripts for combining those by Veithen, Gonze and Ghosez's formula", "known_error": "In our tests of χ⁽²⁾, from which the electrons' part follows, on 17 crystals with gaps over 1.5 eV in r²SCAN, a main entry was typically 15% from the one measured with infrared light and at worst 3 times it, in NaNO₂, and small entries were far rougher."}, "notes": ["The electrons' response keeps r²SCAN's own gap, which is about 2.3 eV on its k-mesh, though a mesh can miss the band edges. The electrons' part of r doesn't rest on the vibrations, and is given for its own best directions.", "The remaining notes are on the crystal's structure and ground state.", "In our tests on compounds of Rh, Ir, Pd, Pt or Au with oxygen or a halogen, the gap in r²SCAN was typically 30 to 50% narrower than HSE06's, which may itself be too wide."], "values": {"largest_r_pm_per_V": null, "largest_n3r_pm_per_V": null, "largest_n3r_over_the_permittivity_along_the_field_pm_per_V": null, "largest_electrons_part_pm_per_V": 0.85, "refractive_indices_for_light_polarised": {"across c": 2.04, "along c": 2.104}}, "structure": {"cell": {"a": 8.23, "c": 5.162}, "sites": [["La", "3e", 0.4221, 0, 0], ["Pd", "1a", 0, 0, 0], ["Ga", "2d", "1/3", "2/3", 0.4696], ["Ga", "3f", 0.7586, 0, 0.5], ["O", "2d", "1/3", "2/3", 0.8193], ["O", "6g", 0.0814, 0.2206, 0.7615], ["O", "6g", 0.1475, 0.6905, 0.305]], "relaxed_in": "r²SCAN", "starting_structure": "a guess, made by putting other elements into another crystal's structure, and relaxing or resizing it with learned potentials"}, "ground_state": {"method": "r²SCAN", "program": "dft", "energy_above_hull_meV_per_atom": 0, "magnetic_order": "none"}, "notes_on_the_results": {"notes": ["No r is given. A polar vibration, at 5i cm⁻¹, is too near zero to tell whether the crystal would distort, since for such a vibration a real frequency under 28 cm⁻¹ can't be told from an imaginary one. That vibration's kinetic energy is 66% O and 26% La."]}, "run_times": {"this_property": ["r²SCAN DFPT Raman tensors and χ⁽²⁾ with their ground state (23 atoms, 45 k-points, further k-points of its own for the field's response): 2.8 min on 16 vCPUs (Intel Xeon).", "r²SCAN DFPT Γ-point phonons, permittivity and Born charges with their ground state (23 atoms, 72 k-points, further k-points of its own for the field's response): 82 s on 16 vCPUs (AMD EPYC).", "Together these used 66 vCPU-minutes."]}}